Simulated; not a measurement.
{"formula": "Nb4Ru", "space_group": "C2/m", "property": "Mössbauer parameters", "of": {"nucleus": "99Ru"}, "method": {"name": "r²SCAN", "program": "dft", "known_error": "In our tests its isomer shifts missed 11 measured ones by 0.06 mm/s on average, of a range of 1.9."}, "notes": ["The parameters are for atoms at rest. Velocities are for the γ ray of 89.4 keV. The coupling is eQVzz, for the excited level's tabulated quadrupole moment Q of +231 mb (Stone, IAEA, INDC(NDS)-0833, 2021).", "The isomer shift is against Ru metal, from the density at the nucleus by a straight line that is fitted to the measured shifts of 11 sites. Four of those are complex ions, which we calculated in salts of our own choice. We haven't compared this nucleus's calculated couplings with measured ones."], "values": {"sites": {"Ru": {"isomer_shift_mm_per_s": 0.02, "quadrupole_coupling_mm_per_s": -0.1, "Vzz_1e21_V_per_m2": -1.34, "asymmetry": 0.6, "Vzz_axis": "towards a neighbouring Ru"}}}, "structure": {"cell": {"a": 13.124, "b": 4.491, "c": 2.915, "beta": 98.06}, "sites": [["Nb", "4i", 0.199, 0, 0.8076], ["Nb", "4i", 0.4038, 0, 0.6024], ["Ru", "2a", 0, 0, 0]], "relaxed_in": "r²SCAN", "starting_structure": "a calculated one from the Alexandria database"}, "ground_state": {"method": "r²SCAN", "program": "dft", "energy_above_hull_meV_per_atom": 59, "magnetic_order": "none"}, "notes_on_the_results": {"notes": ["By Löwdin's projections, Ru's d orbitals hold 7.23 electrons, and dxy + dx²−y² − (dxz + dyz)/2 − dz² is +0.03, with z along the axis of Vzz. These counts move charge from anions to cations, so they compare only between sites with like neighbours, and to about 0.03 electron. A positive imbalance makes Vzz more positive, but uneven p orbitals, which aren't counted, often outweigh it."]}, "run_times": {"this_property": ["r²SCAN single point with electric field gradients, 2 runs (5 atoms): 12 s (2,304 k-points) and 32 s (4,600 k-points) on 16 vCPUs (Intel Xeon).", "r²SCAN single point (5 atoms, 1,008 k-points): 43 s on 4 vCPUs (Intel Xeon).", "Together these used 15 vCPU-minutes."]}}